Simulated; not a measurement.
{"formula": "La3Ni2", "space_group": "C2/m", "property": "electric field gradients and quadrupole couplings", "method": {"name": "r²SCAN", "program": "our DFT code", "known_error": "In our tests on 74 crystals, none a known magnet or with a U, 83 quadrupole couplings lay typically 10% from the measured ones, but small ones can be far off, and in four salts with nearly degenerate d orbitals Fe's Mössbauer splittings were mostly 1.6 to 3 times too large."}, "notes": ["The gradients are for atoms at rest. Vzz is the tensor's principal value of largest size. A coupling is the size of eQVzz/h, for the isotope's tabulated quadrupole moment Q (Stone, IAEA, INDC(NDS)-0833, 2021). A site's number counts its element's sites in the structure's order.", "The gradients are those of the magnetic state, whose order, uneven filling of the orbitals or slight distortion can give a site a gradient or an asymmetry that the structure's symmetry forbids. Where it makes a site's atoms differ, the largest is given. An NQR line leaves out the hyperfine field of that order, which would split it."], "caution": "Some of these results are doubtful; see the notes after them.", "values": {"sites": {"La1": {"Vzz_1e21_V_per_m2": 3.29, "asymmetry": 0.87, "Vzz_axis": "along b", "isotope": "139La", "quadrupole_coupling_size_MHz": 16.4, "highest_NQR_line_MHz": 3.22}, "La2": {"Vzz_1e21_V_per_m2": 5.4, "asymmetry": 0.16, "Vzz_axis": "along a", "isotope": "139La", "quadrupole_coupling_size_MHz": 26.9, "highest_NQR_line_MHz": 5.75}, "La3": {"Vzz_1e21_V_per_m2": 4.13, "asymmetry": 0.31, "Vzz_axis": "at 41° to its shortest bond (to Ni)", "isotope": "139La", "quadrupole_coupling_size_MHz": 20.6, "highest_NQR_line_MHz": 4.37}, "Ni1": {"Vzz_1e21_V_per_m2": 3.2, "asymmetry": 0.58, "isotope": "61Ni", "quadrupole_coupling_size_MHz": 12.5, "highest_NQR_line_MHz": 6.61}, "Ni2": {"Vzz_1e21_V_per_m2": 6.07, "asymmetry": 0.37, "isotope": "61Ni", "quadrupole_coupling_size_MHz": 23.8, "highest_NQR_line_MHz": 12.2}}}, "structure": {"cell": {"a": 14.037, "b": 3.81, "c": 10.349, "beta": 109.83}, "sites": [["La", "4i", 0.1072, 0, 0.182], ["La", "4i", 0.3596, 0, 0.1328], ["La", "4i", 0.3713, 0, 0.4891], ["Ni", "4i", 0.0317, 0, 0.6414], ["Ni", "4i", 0.2388, 0, 0.7347]], "relaxed_in": "r²SCAN", "starting_structure": "a calculated one from the Open Quantum Materials Database"}, "ground_state": {"method": "r²SCAN", "program": "our DFT code", "energy_above_hull_meV_per_atom": 5, "magnetic_order": "ferromagnetic", "kind_of_order_is_decided_in_this_method": false}, "notes_on_the_results": {"notes": ["The gradient at Ni1 and Ni2 is less sure than the known error says. In our repeats of gradients over 0.3 × 10²¹ V/m² that passed our other checks, our DFT code's and VASP's sizes differed by over a quarter at 17 of 48 sites of Ni and 12 of 44 of Ir, against 4% of all others.", "At Ni1 and Ni2, a coarser mesh of k-points may change the gradient by up to a quarter, or by 0.04 × 10²¹ V/m² where it is small.", "Where the asymmetry is near 1, Vzz's sign and axis say little.", "The remaining notes are on the crystal's structure and ground state.", "The magnetic order is undecided, since a rougher run with opposed spins, which are slight within the atomic spheres, ended near or below parallel spins and wasn't followed up. DFT often gives a metal weak moments that the real one lacks, so this one's may not be real."]}, "run_times": {"this_property": ["Our DFT code, r²SCAN single point with electric field gradients, 2 runs (10 atoms, spin-polarised): 2.0 min (800 k-points) and 4.6 min (1,728 k-points) on 16 vCPUs (AMD EPYC)."]}}